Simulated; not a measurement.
{"formula": "SrS", "space_group": "Fm-3m", "property": "point defect", "of": {"defect": "P on S's site"}, "method": {"name": "DD-RSH-CAM supercell at one k-point, with the atoms held where r²SCAN+rVV10 left them after a search in PBEsol, and corrected for its size", "program": "VASP 6.6.1, with our DFT code for the band gap and the permittivities, and pydefect 0.10.1 for the correction", "known_error": "Four deep acceptors' levels were 0.4 to 1.2 eV deeper than measured."}, "notes": ["Charges from +3 to −1 were calculated, in a supercell of 54 atoms whose images lie 12.8 Å apart. There, at one mean-value k-point, away from Γ, VASP relaxed 18 defect structures with PBEsol, and then, with r²SCAN+rVV10, the best at each charge that the defect held. A relaxation stops, often at its first step in the second functional, once it is predicted to gain under 4 meV more in the first or 8 meV in the second, and that gain is counted. One that runs out of steps may have up to 50 meV left. The size correction (after Kumagai and Oba) uses a static permittivity of 10.2.", "The remaining notes are on the crystal's structure and ground state.", "The gap in r²SCAN+rVV10 is typically 20 to 30% too narrow, by our tests."], "caution": "Some of these results are doubtful; see the notes after them.", "structure": {"cell": {"a": 6.016}, "sites": [["Sr", "4a", 0, 0, 0], ["S", "4b", 0.5, 0.5, 0.5]], "relaxed_in": "r²SCAN+rVV10", "starting_structure": "a measured one from the Crystallography Open Database"}, "values": {"host_band_gap_eV": 4.27, "stable_charges": [3, 1, 0, -1], "further_charges_may_be_stable": true, "transition_levels": [{"charges": "+3/+1", "above_valence_band_eV": 1.1, "below_conduction_band_eV": 3.18}, {"charges": "+1/0", "above_valence_band_eV": 1.12, "below_conduction_band_eV": 3.15}, {"charges": "0/-1", "above_valence_band_eV": 2.17, "below_conduction_band_eV": 2.11}]}, "ground_state": {"method": "r²SCAN+rVV10", "program": "our DFT code", "energy_above_hull_meV_per_atom": 0, "magnetic_order": "none"}, "notes_on_the_results": {"notes": ["VASP then ran DD-RSH-CAM on five of the defect's structures and on the perfect cell, with the atoms held. Those are the states that were stable in r²SCAN or might become so, and the hybrid hasn't tested any other charge. The valence-band top is the perfect cell's highest level, moved by r²SCAN's step from its k-point to the true top, and the gap of 4.3 eV is DD-RSH-CAM's by our DFT code. DD-RSH-CAM's share of exact exchange falls from 100% at short range to 23% at long range, which is the inverse of the crystal's electronic permittivity, and is half way between at 0.4 Å.", "As the Fermi level rises through the gap, the defect's charge goes from +3 to +1, then 0, then −1. (+3/+1) lies 1.10 eV above the valence-band top and 3.18 eV below the conduction-band bottom. It takes more than one electron at once (negative U), and there the charge +2 lies 0.17 eV higher. (+1/0) lies 1.12 eV above the valence-band top and 3.15 eV below the conduction-band bottom. (0/−1) lies 2.17 eV above the valence-band top and 2.11 eV below the conduction-band bottom.", "Counting from the valence-band top, the study from r²SCAN+rVV10's energies, in HSE06's gap of 3.4 eV, has (+3/+1) at 0.35 eV; (+1/0) at 0.62 eV; (0/−1) at 1.62 eV. That puts (+3/+1) 3.09 eV, (+1/0) 2.82 eV and (0/−1) 1.83 eV below HSE06's conduction-band bottom.", "At a charge of −1, it has 6 Sr at 2.97 Å, where S had 6 Sr at 3.01 Å. At a charge of 0, with one unpaired electron and 78% of the atoms' spin on one P, it has 6 Sr at 3.05 Å, where S had 6 Sr at 3.01 Å. At a charge of +1, with two unpaired electrons and 77% of the atoms' spin on one P, it has 6 Sr at 3.15 Å, where S had 6 Sr at 3.01 Å. At a charge of +3, it has 2 S at 2.17 Å and 3 Sr at 2.75 to 3.00 Å, where S had 6 Sr at 3.01 Å (of which 3 Sr are now 4.55 to 5.03 Å away), and lies 2.2 Å off the site, and one Sr atom has moved 0.8 Å away from the defect's site.", "No charge more positive than +3 was calculated, though it may reach one, so a level may be missing. Each charge's spin was chosen at a k-point that splits degenerate levels, and in PBEsol unless another came close there, so a higher one may be the true one. At a charge of +3 it has moved so far that it is really an interstitial beside a vacancy. Only the nearest neighbours are listed, so longer bonds may be left out."]}, "run_times": {"this_property": ["Our DFT code, r²SCAN DFPT permittivity and Born charges with their ground state (2 atoms, 6×6×6 k-mesh, further k-points of its own for the field's response): 5 s on 4 vCPUs (AMD EPYC).", "Our DFT code, RPA@r²SCAN dielectric matrix at one q-point with its ground state (2 atoms, 2×2×2 k-mesh, 489 empty bands, 150 eV screening cutoff): 3 s on 4 vCPUs (AMD EPYC).", "Our DFT code, DD-RSH-CAM single point (2 atoms, 6×6×6 k-mesh): 5 s on 16 vCPUs (AMD EPYC).", "Our DFT code, r²SCAN single point, 2 runs (2 atoms): 4 s (9×9×9 k-mesh) and 6 s (6×6×6 k-mesh) on 4 vCPUs (AMD EPYC).", "Our DFT code, r²SCAN single point with band energies, 3 runs (2 atoms): from 4 s (6×6×6 k-mesh, bands at 46 k-points) to 4 s (7×7×7 k-mesh, bands at 4 k-points) on 4 vCPUs (AMD EPYC), summing to 12 s.", "Our DFT code, HSE06 single point (2 atoms, 6×6×6 k-mesh): 4 s on 16 vCPUs (AMD EPYC).", "Our DFT code, r²SCAN DFPT Γ-point phonons, permittivity and Born charges with their ground state (2 atoms, 6×6×6 k-mesh, further k-points of its own for the field's response): 7 s on 4 vCPUs (AMD EPYC).", "pydefect, finite-size charge corrections, 24 runs: 2 to 3 s each on 4 vCPUs, summing to 63 s.", "Its runs, timed or not, include those on the perfect crystal, and the semilocal search for the defect's structures."]}}